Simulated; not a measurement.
{"formula": "Sr2CoO4", "space_group": "Cmce", "property": "electric field gradients and quadrupole couplings", "method": {"name": "r²SCAN+U (U = 2.3 eV on Co)", "program": "dft", "known_error": "In our tests on 74 crystals, none a known magnet or with a U, 83 quadrupole couplings lay typically 10% from the measured ones, but small ones can be far off, and in four salts with nearly degenerate d orbitals Fe's Mössbauer splittings were mostly 1.6 to 3 times too large."}, "notes": ["The gradients are for atoms at rest. Vzz is the tensor's principal value of largest size. A coupling is the size of eQVzz/h, for the isotope's tabulated quadrupole moment Q (Stone, IAEA, INDC(NDS)-0833, 2021). A site's number counts its element's sites in the structure's order.", "The gradients are those of the magnetic state, whose order, uneven filling of the orbitals or slight distortion can give a site a gradient or an asymmetry that the structure's symmetry forbids. Where it makes a site's atoms differ, the largest is given. An NQR line leaves out the hyperfine field of that order, which would split it.", "The remaining notes are on the crystal's structure and ground state.", "In our tests on oxides, the gap in r²SCAN with a U missed measured ones by 0.5 eV on average, and was about as often too wide as too narrow.", "r²SCAN+U can choose the wrong magnetic order, or give one to a crystal that really has none."], "caution": "The crystal's structure or ground state is in some doubt; see the notes after the results.", "values": {"sites": {"Sr": {"Vzz_1e21_V_per_m2": -1.18, "asymmetry": 0.0, "isotope": "87Sr", "quadrupole_coupling_size_MHz": 8.73, "highest_NQR_line_MHz": 1.45}, "Co": {"Vzz_1e21_V_per_m2": 9.51, "asymmetry": 0.35, "Vzz_axis": "towards a neighbouring O", "isotope": "59Co", "quadrupole_coupling_size_MHz": 96.6, "highest_NQR_line_MHz": 20.4}, "O1": {"Vzz_1e21_V_per_m2": 9.61, "asymmetry": 0.04, "isotope": "17O", "quadrupole_coupling_size_MHz": 5.95, "highest_NQR_line_MHz": 1.78}, "O2": {"Vzz_1e21_V_per_m2": 9.37, "asymmetry": 0.43, "isotope": "17O", "quadrupole_coupling_size_MHz": 5.8, "highest_NQR_line_MHz": 1.68}}}, "structure": {"cell": {"a": 12.538, "b": 5.415, "c": 5.415}, "sites": [["Sr", "8d", 0.3552, 0, 0], ["Co", "4a", 0, 0, 0], ["O", "8d", 0.1585, 0, 0], ["O", "8f", 0, 0.2301, 0.2301]], "relaxed_in": "r²SCAN+U (U = 2.3 eV on Co)", "starting_structure": "a calculated one from the Materials Project"}, "ground_state": {"method": "r²SCAN+U", "program": "dft", "energy_above_hull_meV_per_atom": 0, "magnetic_order": "ferromagnetic", "kind_of_order_is_decided_in_this_method": false}, "notes_on_the_results": {"notes": ["By Löwdin's projections, Co's d orbitals hold 6.94 electrons, and dxy + dx²−y² − (dxz + dyz)/2 − dz² is +0.67, with z along the axis of Vzz. These counts move charge from anions to cations, so they compare only between sites with like neighbours, and to about 0.03 electron. A positive imbalance makes Vzz more positive, but uneven p orbitals, which aren't counted, often outweigh it.", "The remaining notes are on the crystal's structure and ground state.", "The crystal's relaxation began in space group C2/m with 28 atoms in the primitive cell, and ended within 0.03 Å of the higher symmetry of space group Cmce.", "The magnetic order is undecided, since the lowest states are too close to rank with confidence.", "The electrons with a U may settle in several states, and this is the lowest that a search found in this cell."]}, "run_times": {"this_property": ["r²SCAN+U single point with electric field gradients (28 atoms, 108 k-points, spin-polarised): 52 s on 16 vCPUs (Intel Xeon).", "r²SCAN+U single point (28 atoms, 108 k-points, spin-polarised): 82 s on 16 vCPUs (Intel Xeon).", "Together these used 36 vCPU-minutes."]}}